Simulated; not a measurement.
{"formula": "PdSe6Cl2", "space_group": "P2_1/c", "property": "electric field gradients and quadrupole couplings", "method": {"name": "r²SCAN+rVV10", "program": "dft", "known_error": "In our tests on 74 crystals, 83 quadrupole couplings of various elements lay typically 10% from the measured ones, and within 25% four times in five, though small ones can be far off."}, "notes": ["The gradients are for atoms at rest. Vzz is the tensor's principal value of largest size. A coupling is the size of eQVzz/h, for the isotope's tabulated quadrupole moment Q (Stone, IAEA, INDC(NDS)-0833, 2021). A site's number counts its element's sites in the structure's order.", "The remaining notes are on the crystal's structure and ground state.", "In our tests on compounds of Rh, Ir, Pd, Pt or Au with oxygen or a halogen, the gap in r²SCAN+rVV10 was typically 30 to 50% narrower than HSE06's, which may itself be too wide."], "structure": {"cell": {"a": 4.291, "b": 8.493, "c": 12.96, "beta": 99.42}, "sites": [["Pd", "2a", 0, 0, 0], ["Se", "4e", 0.0243, 0.1346, 0.3581], ["Se", "4e", 0.1828, 0.7308, 0.9929], ["Se", "4e", 0.1805, 0.12, 0.6487], ["Cl", "4e", 0.3788, 0.0302, 0.1478]], "relaxed_in": "r²SCAN+rVV10", "starting_structure": "a calculated one from the Materials Project"}, "values": {"sites": {"Pd": {"Vzz_1e21_V_per_m2": null}, "Se1": {"Vzz_1e21_V_per_m2": -63.9, "asymmetry": 0.31}, "Se2": {"Vzz_1e21_V_per_m2": -36.2, "asymmetry": 0.34}, "Se3": {"Vzz_1e21_V_per_m2": -65.5, "asymmetry": 0.25}, "Cl": {"Vzz_1e21_V_per_m2": 17.5, "asymmetry": 0.07, "Vzz_axis": "towards a neighbouring Pd", "isotope": "35Cl", "quadrupole_coupling_size_MHz": 34.6, "highest_NQR_line_MHz": 17.3}}}, "ground_state": {"method": "r²SCAN+rVV10", "program": "dft", "energy_above_hull_meV_per_atom": 7, "magnetic_order": "none"}, "notes_on_the_results": {"notes": ["In 10²¹ V/m², Vzz comes out as −12.5 (asymmetry 0.22) at Pd. That isn't given as a value, since it's what is left of large parts that cancel, on which our codes have disagreed.", "Among the atoms of Cl, Vzz lies along 2 different directions.", "By Löwdin's projections, Cl's p orbital along the axis of Vzz holds 1.64 electrons, and the two across it 1.92 each on average. These counts move charge from anions to cations, so they compare only between sites with like neighbours, and to about 0.03 electron. In our tests such counts followed large changes of a gradient, but not always those of about 10%."]}, "run_times": {"this_property": ["r²SCAN+rVV10 single point with electric field gradients (18 atoms, 84 k-points): 18 s on 16 vCPUs (AMD EPYC).", "r²SCAN+rVV10 single point (18 atoms, 84 k-points): 36 s on 16 vCPUs (Intel Xeon).", "Together these used 14 vCPU-minutes."]}}